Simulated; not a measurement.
{"formula": "CaNiAl5", "space_group": "P4/mmm", "property": "Bader charges", "method": {"name": "r²SCAN, with Bader's analysis of the density", "program": "our DFT code", "known_error": "In our tests on over 100 crystals, our DFT code's and VASP's mean charges of an element differed by 0.01 e in the median, and by about 0.3 e at most, in perchlorates, where our DFT code's match a calculation with all the electrons."}, "notes": ["Sites are numbered by element in the order of the structure's list, and are given only where an element's atoms differ by 0.05 e or more.", "A Bader charge is not an oxidation state: in a salt it's usually smaller, and in an alloy it also counts how the atoms share the space.", "Our own script averages the atoms' charges, and gives any maximum of the density on a bond between two like atoms of a non-metal or metalloid to those atoms.", "Electrons between the atoms, as in an electride, count as an atom's unless the density has a maximum there."], "structure": {"cell": {"a": 4.213, "c": 6.806}, "sites": [["Ca", "1a", 0, 0, 0], ["Ni", "1b", 0, 0, 0.5], ["Al", "1c", 0.5, 0.5, 0], ["Al", "4i", 0, 0.5, 0.307]], "relaxed_in": "r²SCAN", "starting_structure": "a calculated one from the Alexandria database"}, "values": {"mean_charges_e": {"Ca": 1.13, "Ni": -3.44, "Al": 0.46}, "charges_of_unlike_sites_e": {"Al1": -0.47, "Al2": 0.7}, "mean_basin_volumes_Å3": {"Ca": 12.3, "Ni": 29.2, "Al": 15.9}}, "ground_state": {"method": "r²SCAN", "program": "our DFT code", "energy_above_hull_meV_per_atom": 77, "magnetic_order": "none"}, "run_times": {"this_property": ["Our DFT code, r²SCAN single point with Bader charges (7 atoms, 720 k-points): 24 s on 4 vCPUs (AMD EPYC)."]}}